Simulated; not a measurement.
{"formula": "Mg6ZrO8", "space_group": "Fm-3m", "property": "point defect", "of": {"defect": "interstitial H"}, "method": {"name": "r²SCAN supercell at one k-point, searched from several starting structures in PBEsol, corrected for its size, and set against HSE06's band edges", "program": "VASP 6.6.1, with our DFT code for the band edges and the permittivity, and pydefect 0.10.1 for the correction"}, "notes": ["Charges from +1 to −1 were calculated, in a supercell of 90 atoms whose images lie 10.5 Å apart. There, at one mean-value k-point, away from Γ, VASP relaxed eleven defect structures with PBEsol, and then, with r²SCAN, the best at each charge that the defect held. A relaxation stops, often at its first step in the second functional, once it is predicted to gain under 4 meV more in the first or 8 meV in the second, and that gain is counted. One that runs out of steps may have up to 50 meV left. The size correction (after Kumagai and Oba) uses a static permittivity of 12.2.", "The remaining notes are on the crystal's structure and ground state.", "The gap in r²SCAN is typically 20 to 30% too narrow, by our tests."], "caution": "Some of these results are doubtful; see the notes after them.", "values": {"host_band_gap_eV": 6.21, "stable_charges": [1, 0, -1], "transition_levels": [{"charges": "+1/0", "above_valence_band_eV": 4.79, "below_conduction_band_eV": 1.43, "kind": "electron localised at the defect"}, {"charges": "0/-1", "above_valence_band_eV": null, "below_conduction_band_eV": null}], "formation_energy_with_fermi_level_at_valence_band_top_eV": {"+1": -2.54, "0": 2.25, "-1": 7.51}, "formation_energy_with_fermi_level_in_mid_gap_eV": 0.57, "growth_for_these_energies": {"favours_the_defect": "most", "chemical_potentials_from_elements_at_0_K_eV": {"H": -0.71}, "in_equilibrium_with": ["H₂ gas at 1000 K and 1 bar"]}, "unpaired_electrons": {"+1": 0, "0": 1, "-1": 0}, "capture_of_a_carrier": {"charge_before": 0, "captures": "hole", "zero_phonon_line_eV": 4.79, "relaxation_energy_eV": 1.26, "mean_phonon_energy_meV": 78, "huang_rhys_factor": 16.1, "classical_barrier_to_nonradiative_capture_eV": 2.48, "emission_peak_if_radiative_eV": 3.53, "emission_width_at_300_K_eV": 0.77}}, "structure": {"cell": {"a": 8.577}, "sites": [["Mg", "24d", 0, 0.25, 0.25], ["Zr", "4a", 0, 0, 0], ["O", "8c", 0.25, 0.25, 0.25], ["O", "24e", 0.2404, 0, 0]], "relaxed_in": "r²SCAN", "starting_structure": "a guess, made by putting other elements into a structure that a learned potential had relaxed, and scaling its cell"}, "ground_state": {"method": "r²SCAN", "program": "our DFT code", "energy_above_hull_meV_per_atom": 139, "magnetic_order": "none"}, "notes_on_the_results": {"notes": ["The perfect crystal gains by a distortion that a defect or a carrier set off in another calculation, so it is probably unstable at 0 K, and these numbers are for the undistorted form.", "Aligned by the mean electrostatic potential, HSE06's valence-band top lies 0.87 eV below r²SCAN's, and its conduction-band bottom 0.06 eV above r²SCAN's, whose gap is 5.28 eV with the supercell's settings. Unless it is said below, a deep level stays put while those edges move, so its depth changes by that edge's shift.", "At the level (+1/0) the electron is localised on a single Zr (one with 6 O neighbours). Its energy is taken from the orbital that it fills, in the distorted cell with that orbital empty, since r²SCAN would spread it out, and moves with the conduction-band bottom from r²SCAN to HSE06. The level (0/−1) isn't settled, since if the localised electron comes out too deep, it comes out too near the conduction band. The crossing (+1/−1) doesn't depend on that, and lies 5.02 eV above the valence-band top.", "At a charge of +1, it has 1 O at 0.97 Å. At a charge of −1, it has 3 Mg at 1.81 Å, 1 Zr at 1.85 Å and 4 O at 2.02 to 2.14 Å. At a charge of 0 the defect has the localised electron. 80% of its orbital is on one Zr. The Zr's 6 bonds to O, of 1.99 to 2.26 Å, lengthen by between 0.02 and 0.12 Å.", "At a charge of 0 the defect can capture a hole from the valence-band top, which frees 4.79 eV. The atoms then move, by 1.4 amu^½ Å in mass-weighted distance, and give 1.26 eV to phonons, so the emission peaks at 3.53 eV. Of that relaxation, 0.49 eV is the correction for the cell's size, mostly for the ions' polarisation beyond it. The motion and its forces are only those within the cell. By the forces that set off that motion, the phonons' mean energy is 78 meV, and so the Huang–Rhys factor is 16. That makes the band 0.74 eV wide at half its height in the cold, and 0.77 eV at 300 K. The two states' parabolas cross 2.5 eV up, which is the classical barrier to capture without light. Any error in HSE06's gap passes into these energies. Stiff modes rule the phonons' mean energy, so the Huang–Rhys factor is a lower bound. The hole is taken from its band's edge, though by this method it first traps itself in this crystal, by 0.58 eV, which would lower the zero-phonon line by as much. In our tests in GaN, this method's emission peaks were 0.15 to 0.9 eV too low.", "By this method an electron also traps itself in the perfect crystal, by 0.56 eV, so no more than the rest of its depth binds it to the defect.", "These numbers aren't settled, and are only for information. Counted from the valence-band top, the runs put the level (0/−1) at 5.26 eV.", "H₂ is taken as no richer than at 1000 K and 1 bar, and all else is at 0 K. Steam and hydrogen's other gaseous compounds are counted only as solids at 0 K, so in a crystal that hydrogen reduces easily the true formation energy is higher. With the Fermi level less than 2.54 eV above the valence-band top its energy is below zero, so it would form until it had pushed the Fermi level back.", "The charge 0 is stable by only 0.24 eV, which is within this method's error, so it may not be stable at all. Only its likeliest places were calculated, so a lower one may have been missed. Only the nearest neighbours are listed, so longer bonds may be left out. HSE06 often makes so wide a gap too narrow, by a few tenths of an eV or, in the widest, by over 2 eV, so levels may lie further from one edge or both than is given, and one just inside the true gap may be missed. The edges' error also passes into the formation energies of charged states, and of those with a shallow or localised carrier."], "on_the_method": {"known_error": "This sort of defect wasn't checked systematically, but donors' levels deeper than 0.1 eV were 0.4 eV from measured ones on average, and anion vacancies' 0.6 eV; formation energies were 0.5 eV off for Schottky and Frenkel pairs, nearly all in halides, and a like calculation of neutral oxygen vacancies was 0.8 eV off."}}, "run_times": {"this_property": ["Our DFT code, r²SCAN single point (15 atoms, 4×4×4 k-mesh): 4 s on 4 vCPUs (AMD EPYC).", "Our DFT code, HSE06 single point with band energies (15 atoms, 3×3×3 k-mesh, bands at 1 k-point): 13 s on 16 vCPUs (AMD EPYC).", "Our DFT code, r²SCAN single point with band energies (15 atoms, 5×5×5 k-mesh, bands at 4 k-points): 6 s on 4 vCPUs (AMD EPYC).", "Our DFT code, r²SCAN DFPT Γ-point phonons, permittivity and Born charges with their ground state (15 atoms, 4×4×4 k-mesh, further k-points of its own for the field's response): 17 s on 16 vCPUs (AMD EPYC).", "pydefect, finite-size charge corrections, 16 runs: 2 to 3 s each on 4 vCPUs (AMD EPYC), summing to 34 s.", "Its runs, timed or not, include those on the perfect crystal, and any on an element, but not those behind its hull of competing phases."]}}